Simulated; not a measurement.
{"material": "Hf0.5Zr0.5O2 with Sr on 3.12% of the cation sites and Ta on 6.25% of the cation sites, stress-free", "series": ["Hf0.5Zr0.5O2 with 1 X on cation sites and 2 Ta on cation sites, in a cell of 32 formula units, stress-free: the element X changes", "Fluorite oxides with 1 Sr on cation sites and 2 Ta on cation sites, in a cell of 32 formula units, stress-free: the host changes", "Hf0.5Zr0.5O2 with n Sr on cation sites and 2n Ta on cation sites, in a cell of 32 formula units, stress-free: the number n changes"], "method": "Plane-wave PAW DFT in our DFT code, with static nuclei, in a neutral periodic cell of 32 formula units, Zr15Hf14Ta2SrO64. Structures were searched with the learned potential PET-MAD, which also proposed the steps, and relaxed on r²SCAN+rVV10's forces at the k-point (¼, ¼, ¼). Values in r²SCAN, PBEsol and LDA are each relaxed again in that functional, on its own lattice, and HSE06's are single points on the r²SCAN+rVV10 structures. Energies, gaps and charges are taken on four k-points that include Γ, after a search for lower electronic states, which also tries spin in the main method, and in the others if the gap is narrow. A gap is between the last filled and the first empty level there, a defect's included. The smooth cutoff is centred at 570 eV, or 510 eV in HSE06. The cell's edges are free and its angles held, but for the monoclinic phase's own. The polar phase's long axis is a, its polar and spacer layers alternate along b, and its polar axis is c. Space groups are those of the pure oxides. Each phase was tested for a plateau by relaxing its atoms further, towards 0.001 eV/Å, and then its cell if they moved, and any fall of over 0.5 meV per formula unit was kept. The cations are in one fixed quasi-random arrangement. Coordinations are Hoppe's effective ones, with their weighted bond lengths. The search for the tetragonal phase leans against forms in which Hf and Zr lose their eighth bond, and of two searches for a sevenfold phase, one that keeps it whole is preferred to one that half collapses. Two cells' levels are lined up by the mean electrostatic potential at their O atoms. There is no vibrational, surface or interface energy.", "known_errors": ["The checks against measurements give mean differences, for r²SCAN+rVV10 unless another method is named. Our marks were set beforehand. A value's is in brackets, and changes between compositions or stresses have to be within 50% of their size, with 80% going the right way.", "The polar phase's lattice constants, against measured ones of HfO2 with Ce, Y or Zr and of ZrO2: 0.6% off on 16 values (mark 1%). This met our marks.", "The HSE06 gap, against a film of Hf0.5Zr0.5O2: 6% too high on 1 value (mark 10%). This met our marks.", "The tetragonal phase's energy over the monoclinic's at 0 K, against the heats of that change in hot HfO2 and ZrO2: 28% too high on 2 values (mark 30%); the change is 98% off. This missed our marks.", "Whether the dopants with which one lab found a high remanent polarisation (Y, La, Sr, Ba, Nd, Sm and Er) favour polar over monoclinic HfO2, at 6.25%, more than those with a low one (Al, Ga, In, Mg, Co and Ni): 42 of 42 pairs go the right way. This met our marks. The order within either group wasn't tested.", "Which way HfO2's phases move with more Y, Sr, Ba, Mg or Ce, against experiment: 5 of 6 go the right way. This met our marks. The wrong one is Mg's.", "Other dopants weren't checked, nor the effects of vacancies or strain.", "VASP's r²SCAN+rVV10 differs by 6% on 23 energies (of 36 meV per formula unit on average).", "In undoped crystals, on 33 energies (of 47 meV per formula unit on average), the differences from the RPA are 6% for r²SCAN+rVV10, 33% for r²SCAN, 13% for PBEsol, 35% for LDA and 50% for HSE06.", "A doped cell's stress-free phases are searched twice, the second time harder. So a lower form may remain.", "Another quasi-random arrangement of the dopants changed 84 energies between phases by 24% on average, and 28 meV per formula unit at most."], "doubts": ["Some of these results are doubtful; see the notes after them."], "energy_over_the_polar_phase_meV_per_formula_unit": {"monoclinic (P2₁/c)": {"r²SCAN+rVV10": -33.7, "r²SCAN": -49.5, "PBEsol": -50.9, "LDA": -38.9, "HSE06": -59.3, "methods_agree_on_the_sign": "yes"}, "antipolar orthorhombic (Pbca)": {"r²SCAN+rVV10": -17.8, "r²SCAN": -13.8, "PBEsol": -14.8, "LDA": -16.9, "HSE06": -11.2, "methods_agree_on_the_sign": "yes"}, "tetragonal (P4₂/nmc)": {"r²SCAN+rVV10": 34.0, "r²SCAN": 35.0, "PBEsol": 32.6, "LDA": 26.3, "HSE06": 33.7, "methods_agree_on_the_sign": "yes"}, "non-polar orthorhombic (Pbcn)": {"r²SCAN+rVV10": 79.7, "r²SCAN": 38.9, "PBEsol": 77.2, "HSE06": 16.1, "methods_agree_on_the_sign": "yes among these, but there is no value in LDA"}}, "lowest_of_these": {"r²SCAN+rVV10": "monoclinic", "r²SCAN": "monoclinic", "PBEsol": "monoclinic", "LDA": "monoclinic", "HSE06": "monoclinic"}, "r²SCAN+rVV10_over_the_polar_phase_in_two_other_quasi_random_arrangements_searched_once_meV_per_formula_unit": [{"monoclinic": -35.3, "antipolar": -17.6, "tetragonal": 26.7, "Pbcn": 60.4}, {"monoclinic": -36.0, "antipolar": -15.0, "tetragonal": 42.6, "Pbcn": 59.1}], "changes": {"from": "Hf0.5Zr0.5O2, stress-free", "the monoclinic (P2₁/c) phase's energy over the polar phase's, in meV per formula unit": {"r²SCAN+rVV10": 5.2, "r²SCAN": 6.2, "PBEsol": 5.5, "LDA": 5.3, "HSE06": 6.3, "methods_agree_on_the_sign": "yes"}, "the antipolar orthorhombic (Pbca) phase's energy over the polar phase's, in meV per formula unit": {"r²SCAN+rVV10": -1.0, "r²SCAN": -0.8, "PBEsol": -0.8, "LDA": -1.0, "HSE06": -0.7, "methods_agree_on_the_sign": "too close to tell"}, "the tetragonal (P4₂/nmc) phase's energy over the polar phase's, in meV per formula unit": {"r²SCAN+rVV10": -19.9, "r²SCAN": -21.4, "PBEsol": -17.9, "LDA": -12.9, "HSE06": -20.5, "methods_agree_on_the_sign": "yes"}, "the non-polar orthorhombic (Pbcn) phase's energy over the polar phase's, in meV per formula unit": {"r²SCAN+rVV10": -8.6, "r²SCAN": -7.6, "PBEsol": -8.3, "HSE06": -3.4, "methods_agree_on_the_sign": "yes among these, but there is no value in LDA"}, "the polar phase's gap, in eV": {"r²SCAN+rVV10": -0.47, "r²SCAN": -0.45, "PBEsol": -0.41, "LDA": -0.44, "HSE06": -0.47, "methods_agree_on_the_sign": "yes"}, "the polar phase's last filled and first empty levels, in eV": {"HSE06": [0.06, -0.41]}}, "phases": {"polar orthorhombic (Pca2₁)": {"search": "PET-MAD relaxed 51 starts, of which 51 kept this phase, and r²SCAN+rVV10 refined 2.", "r²SCAN+rVV10": {"a_b_c_A": [5.26, 5.047, 5.073], "volume_per_cation_site_A3": 33.66, "by_element": {"Ta": {"coordination": 6.7, "bond_A": 2.049, "bader_charge_e": 3.04}, "Hf": {"coordination": 6.7, "bond_A": 2.132, "bader_charge_e": 2.73}, "Zr": {"coordination": 6.7, "bond_A": 2.144, "bader_charge_e": 2.69}, "Sr": {"coordination": 6.9, "bond_A": 2.383, "bader_charge_e": 1.59}, "O": {"coordination": 3.3, "bond_A": 2.132, "bader_charge_e": -1.35}}, "mean_anion_shifts_from_fluorite_A": {"tetragonal_along_a": 0.355, "polar_along_c": 0.288, "antipolar_along_c": 0.285}, "rms_shift_from_the_pure_phase_A": 0.09}, "r²SCAN": {"a_b_c_A": [5.277, 5.058, 5.089]}, "PBEsol": {"a_b_c_A": [5.252, 5.041, 5.067]}, "LDA": {"a_b_c_A": [5.206, 5.004, 5.023]}, "gap_eV": {"r²SCAN+rVV10": 4.11, "r²SCAN": 4.13, "PBEsol": 3.62, "LDA": 3.61, "HSE06": 5.25}}, "monoclinic (P2₁/c)": {"search": "PET-MAD relaxed 51 starts, of which 51 kept this phase, and r²SCAN+rVV10 refined 2.", "r²SCAN+rVV10": {"a_b_c_A": [5.273, 5.113, 5.217], "angles_deg": [90.0, 90.0, 99.0], "volume_per_cation_site_A3": 34.73, "by_element": {"Ta": {"coordination": 6.7, "bond_A": 2.047, "bader_charge_e": 3.04}, "Hf": {"coordination": 6.7, "bond_A": 2.128, "bader_charge_e": 2.72}, "Zr": {"coordination": 6.7, "bond_A": 2.14, "bader_charge_e": 2.68}, "Sr": {"coordination": 6.8, "bond_A": 2.371, "bader_charge_e": 1.58}, "O": {"coordination": 3.4, "bond_A": 2.13, "bader_charge_e": -1.34}}}, "r²SCAN": {"a_b_c_A": [5.314, 5.139, 5.213], "angles_deg": [90.0, 90.0, 99.3]}, "PBEsol": {"a_b_c_A": [5.284, 5.118, 5.203], "angles_deg": [90.0, 90.0, 99.5]}, "LDA": {"a_b_c_A": [5.226, 5.071, 5.17], "angles_deg": [90.0, 90.0, 99.4]}, "gap_eV": {"r²SCAN+rVV10": 4.12, "r²SCAN": 4.1, "PBEsol": 3.58, "LDA": 3.58, "HSE06": 5.23}, "last_filled_and_first_empty_levels'_shifts_from_the_polar_phase_eV": {"HSE06": [-0.03, -0.04]}}, "antipolar orthorhombic (Pbca)": {"search": "PET-MAD relaxed 51 starts, of which 51 kept this phase, and r²SCAN+rVV10 refined 2.", "r²SCAN+rVV10": {"a_b_c_A": [5.246, 5.019, 5.075], "volume_per_cation_site_A3": 33.41, "by_element": {"Ta": {"coordination": 6.7, "bond_A": 2.049, "bader_charge_e": 3.04}, "Hf": {"coordination": 6.8, "bond_A": 2.135, "bader_charge_e": 2.73}, "Zr": {"coordination": 6.8, "bond_A": 2.147, "bader_charge_e": 2.69}, "Sr": {"coordination": 6.9, "bond_A": 2.387, "bader_charge_e": 1.59}, "O": {"coordination": 3.4, "bond_A": 2.134, "bader_charge_e": -1.35}}}, "r²SCAN": {"a_b_c_A": [5.256, 5.033, 5.09]}, "PBEsol": {"a_b_c_A": [5.239, 5.014, 5.068]}, "LDA": {"a_b_c_A": [5.2, 4.975, 5.025]}, "gap_eV": {"r²SCAN+rVV10": 4.07, "r²SCAN": 4.07, "PBEsol": 3.57, "LDA": 3.56, "HSE06": 5.21}, "last_filled_and_first_empty_levels'_shifts_from_the_polar_phase_eV": {"HSE06": [0.01, -0.04]}}, "tetragonal (P4₂/nmc)": {"search": "PET-MAD relaxed 75 starts, of which 75 kept this phase, and r²SCAN+rVV10 refined 12.", "r²SCAN+rVV10": {"a_b_c_A": [5.169, 5.102, 5.098], "volume_per_cation_site_A3": 33.61, "by_element": {"Ta": {"coordination": 5.5, "bond_A": 1.974, "bader_charge_e": 3.02}, "Hf": {"coordination": 6.7, "bond_A": 2.135, "bader_charge_e": 2.74}, "Zr": {"coordination": 6.9, "bond_A": 2.159, "bader_charge_e": 2.7}, "Sr": {"coordination": 7.9, "bond_A": 2.434, "bader_charge_e": 1.59}, "O": {"coordination": 3.3, "bond_A": 2.138, "bader_charge_e": -1.35}}, "rms_shift_from_the_pure_phase_A": 0.3, "share_of_Hf_and_Zr_with_eight_bonds_of_those_that_vacancies_allow": 0.41}, "r²SCAN": {"a_b_c_A": [5.194, 5.109, 5.106]}, "PBEsol": {"a_b_c_A": [5.157, 5.095, 5.09]}, "LDA": {"a_b_c_A": [5.105, 5.057, 5.05]}, "gap_eV": {"r²SCAN+rVV10": 4.17, "r²SCAN": 4.2, "PBEsol": 3.66, "LDA": 3.66, "HSE06": 5.31}, "last_filled_and_first_empty_levels'_shifts_from_the_polar_phase_eV": {"HSE06": [-0.08, -0.02]}}, "non-polar orthorhombic (Pbcn)": {"search": "PET-MAD relaxed 51 starts, of which 50 kept this phase, and r²SCAN+rVV10 refined 4.", "r²SCAN+rVV10": {"a_b_c_A": [5.669, 4.973, 5.196], "volume_per_cation_site_A3": 36.63, "by_element": {"Ta": {"coordination": 5.7, "bond_A": 1.992, "bader_charge_e": 3.05}, "Hf": {"coordination": 5.8, "bond_A": 2.081, "bader_charge_e": 2.73}, "Zr": {"coordination": 5.7, "bond_A": 2.094, "bader_charge_e": 2.7}, "Sr": {"coordination": 6.0, "bond_A": 2.385, "bader_charge_e": 1.6}, "O": {"coordination": 2.8, "bond_A": 2.082, "bader_charge_e": -1.35}}}, "r²SCAN": {"a_b_c_A": [5.75, 4.951, 5.238]}, "PBEsol": {"a_b_c_A": [5.696, 4.953, 5.202]}, "gap_eV": {"r²SCAN+rVV10": 4.62, "r²SCAN": 4.62, "PBEsol": 4.13, "HSE06": 5.77}, "last_filled_and_first_empty_levels'_shifts_from_the_polar_phase_eV": {"HSE06": [-0.27, 0.26]}}}, "r²SCAN+rVV10_structure_of_the_polar_phase": {"cell_A": [[10.519, 0.0, 0.0], [0.0, 10.094, 0.0], [0.0, 0.0, 10.145]], "fractional_positions": {"Ta": "0.0172 0.0083 0.0015; 0.5162 0.5129 0.4979", "Hf": "0.0155 0.0113 0.4998; 0.9800 0.2429 0.7512; 0.0158 0.5113 0.5024; 0.9851 0.7390 0.2490; 0.2647 0.2424 0.5052; 0.2647 0.7428 0.4984; 0.4856 0.2364 0.2445; 0.4840 0.2431 0.7502; 0.5157 0.5096 0.0003; 0.4850 0.7434 0.2513; 0.7331 0.0091 0.7492; 0.7645 0.2410 0.9981; 0.7652 0.2418 0.4993; 0.7641 0.7410 0.0036", "Zr": "0.9834 0.2415 0.2491; 0.0145 0.5093 0.9990; 0.9861 0.7416 0.7488; 0.2364 0.0092 0.2512; 0.2334 0.0078 0.7499; 0.2679 0.2415 0.9998; 0.2323 0.5062 0.7487; 0.2634 0.7381 0.0032; 0.5164 0.0062 0.9962; 0.5149 0.0120 0.4996; 0.4826 0.7413 0.7507; 0.7349 0.0065 0.2499; 0.7351 0.5058 0.2497; 0.7337 0.5093 0.7499; 0.7681 0.7443 0.4994", "Sr": "0.2407 0.5034 0.2530", "O": "0.1323 0.1372 0.1209; 0.1165 0.1480 0.3764; 0.1318 0.1475 0.6282; 0.1065 0.1373 0.8778; 0.0523 0.4009 0.1680; 0.1767 0.4086 0.4628; 0.0565 0.4155 0.6920; 0.1827 0.4089 0.9311; 0.1183 0.6577 0.1177; 0.1112 0.6553 0.3845; 0.1339 0.6467 0.6270; 0.1168 0.6455 0.8731; 0.0605 0.9155 0.1761; 0.1828 0.9148 0.4342; 0.0642 0.9125 0.6807; 0.1791 0.9146 0.9371; 0.3867 0.0894 0.1247; 0.3680 0.1151 0.3750; 0.3830 0.1062 0.6257; 0.3660 0.1072 0.8729; 0.3235 0.3139 0.1722; 0.4329 0.3545 0.4332; 0.3143 0.3343 0.6873; 0.4366 0.3410 0.9275; 0.3958 0.6203 0.1172; 0.3848 0.6139 0.3893; 0.3864 0.6009 0.6246; 0.3646 0.6039 0.8742; 0.3110 0.8350 0.1892; 0.4297 0.8492 0.4278; 0.3133 0.8381 0.6794; 0.4281 0.8427 0.9260; 0.6332 0.1430 0.1241; 0.6177 0.1482 0.3762; 0.6331 0.1466 0.6259; 0.6182 0.1450 0.8738; 0.5626 0.4112 0.1811; 0.6767 0.4148 0.4380; 0.5605 0.4138 0.6733; 0.6827 0.4099 0.9288; 0.6373 0.6434 0.1269; 0.6162 0.6416 0.3774; 0.6307 0.6426 0.6222; 0.6147 0.6448 0.8763; 0.5689 0.9070 0.1775; 0.6809 0.9099 0.4286; 0.5662 0.9109 0.6811; 0.6850 0.9076 0.9278; 0.8870 0.1015 0.1191; 0.8652 0.1060 0.3754; 0.8814 0.1074 0.6245; 0.8676 0.1004 0.8770; 0.8070 0.3319 0.1812; 0.9265 0.3452 0.4284; 0.8114 0.3387 0.6805; 0.9270 0.3393 0.9271; 0.8796 0.6027 0.1260; 0.8664 0.6083 0.3750; 0.8825 0.6071 0.6261; 0.8642 0.6136 0.8758; 0.8162 0.8380 0.1815; 0.9314 0.8461 0.4297; 0.8161 0.8411 0.6818; 0.9370 0.8494 0.9381"}}, "notes_on_the_results": {"doubts": ["The cell that is listed as tetragonal is so only on average. It has distorted with the cell's own period, and only 41% of the Hf and Zr that could have eight bonds keep them. An undistorted tetragonal phase would lie higher.", "In LDA, the Pbcn phase relaxed to a structure nearer to the polar phase. It ended 0.09 Å rms from the pure polar phase, with 0 atoms over 0.7 Å from its sites, and 3% of the way to another variant of it."]}, "run_times": ["one phase's search with PET-MAD, and its r²SCAN+rVV10 relaxations in our DFT code, 20 runs (96 atoms): 142 to 1,575 s each on 8 vCPUs (AMD EPYC, AMD EPYC 9755, Intel Xeon).", "tighter r²SCAN+rVV10 relaxations of the phases in our DFT code, 15 runs (96 atoms): 59 to 110 s each on 8 vCPUs (AMD EPYC 9755).", "r²SCAN+rVV10 single points in our DFT code, with a search for lower electronic states and Bader charges (96 atoms): 1,634 s on 8 vCPUs (AMD EPYC 9755).", "the phases, bands and saddle relaxed again in r²SCAN, in our DFT code, with steps from PET-MAD (96 atoms): 2,411 s on 8 vCPUs (AMD EPYC 9755).", "tighter r²SCAN relaxations of the phases in our DFT code (96 atoms): 388 s on 8 vCPUs (AMD EPYC 9755).", "r²SCAN single points in our DFT code, with a search for lower electronic states (96 atoms): 1,109 s on 8 vCPUs (AMD EPYC 9755).", "the phases, bands and saddle relaxed again in PBEsol, in our DFT code, with steps from PET-MAD (96 atoms): 1,618 s on 8 vCPUs (AMD EPYC 9755).", "tighter PBEsol relaxations of the phases in our DFT code (96 atoms): 272 s on 8 vCPUs (AMD EPYC 9755).", "PBEsol single points in our DFT code, with a search for lower electronic states (96 atoms): 201 s on 8 vCPUs (AMD EPYC 9755).", "the phases, bands and saddle relaxed again in LDA, in our DFT code, with steps from PET-MAD (96 atoms): 1,821 s on 8 vCPUs (AMD EPYC 9755).", "tighter LDA relaxations of the phases in our DFT code (96 atoms): 198 s on 8 vCPUs (AMD EPYC 9755).", "LDA single points in our DFT code, with a search for lower electronic states (96 atoms): 221 s on 8 vCPUs (AMD EPYC 9755).", "HSE06 single points in our DFT code, with a search for lower electronic states (96 atoms): 75 s on one H100.", "r²SCAN+rVV10 single points in our DFT code, with a search for lower electronic states, 2 runs (96 atoms): 363 to 367 s each on 8 vCPUs (AMD EPYC 9755)."]}